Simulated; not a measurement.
{"formula": "BiVO2(SeO3)2", "space_group": "P2_1/c", "property": "the band gap in LAK, TASK, mTASK or HLE17, semilocal stand-ins for a hybrid", "method": {"name": "a meta-GGA made for gaps, starting from the crystal as relaxed in r²SCAN", "program": "VASP 6.6.1", "settings": {"functional": "mTASK"}, "run_in": "mTASK", "in_general": "Each meta-GGA is self-consistent on the ground state's structure and magnetic order, without spin–orbit coupling. Against measured gaps, our mean signed errors for s–p semiconductors and for insulators over 4.5 eV were: TASK +0.1 and −0.5 eV, mTASK +0.4 and +0.5, LAK −0.2 and −2.4, HLE17 −0.3 and −1.7, and r²SCAN −0.6 and −2.5. All were low for oxides with empty d shells, and TASK averaged −0.7 in oxides and fluorides. VASP gives the levels, and our own scripts find the band edges. Any check in GPAW calls Libxc through a wrapper of our own for LAK and HLE17, and makes some of its PAW files afresh.", "caveats": ["With Tl, Pb or Bi, mTASK's gaps lay 1.0 eV over the measured ones on average in our six tests, partly for want of spin–orbit coupling."]}, "notes": ["With Tl, Pb or Bi, mTASK's gaps lay 1.0 eV over the measured ones on average in our six tests, partly for want of spin–orbit coupling."], "values": {"band_gap_in_mTASK_in_eV": 2.96, "excess_of_the_least_direct_gap_over_the_band_gap_in_mTASK_in_eV": 0.17}, "structure": {"cell": {"a": 6.836, "b": 7.13, "c": 27.323, "beta": 90.32}, "sites": [["Bi", "4e", 0.0726, 0.234, 0.2876], ["Bi", "4e", 0.3831, 0.7288, 0.3197], ["V", "4e", 0.3692, 0.0387, 0.5565], ["V", "4e", 0.394, 0.5216, 0.5583], ["Se", "4e", 0.0193, 0.2497, 0.4244], ["Se", "4e", 0.111, 0.2336, 0.1686], ["Se", "4e", 0.2096, 0.7488, 0.9565], ["Se", "4e", 0.4577, 0.7343, 0.1824], ["O", "4e", 0.0111, 0.5911, 0.8015], ["O", "4e", 0.0269, 0.564, 0.3033], ["O", "4e", 0.0424, 0.7373, 0.1352], ["O", "4e", 0.1065, 0.5617, 0.0522], ["O", "4e", 0.1122, 0.5586, 0.5561], ["O", "4e", 0.2006, 0.7443, 0.396], ["O", "4e", 0.3062, 0.2471, 0.0375], ["O", "4e", 0.3081, 0.2213, 0.2077], ["O", "4e", 0.3076, 0.7314, 0.2319], ["O", "4e", 0.3617, 0.5606, 0.4712], ["O", "4e", 0.3642, 0.558, 0.968], ["O", "4e", 0.3721, 0.0622, 0.3055], ["O", "4e", 0.373, 0.0947, 0.803], ["O", "4e", 0.4075, 0.0698, 0.6145], ["O", "4e", 0.4318, 0.0432, 0.1148], ["O", "4e", 0.4374, 0.7515, 0.5585]], "relaxed_in": "r²SCAN", "starting_structure": "a measured one from the Crystallography Open Database"}, "notes_on_the_results": {"notes": ["Band gap in mTASK, by VASP, on the structure that r²SCAN gave: 2.96 eV, indirect, from a point near k = (0.5, 0.47, −0.1) to Γ. The least direct gap is 3.13 eV, at the zone-boundary point k = (0.5, 0, 0). Here k is in the reciprocal axes of the conventional cell.", "Band gap in r²SCAN itself, by our DFT code in the ground state: 2.53 eV, indirect, from a point near k = (0.5, 0.46, −0.1) to Γ."]}, "run_times": {"this_calculation": ["VASP, mTASK ground state and band-edge search (96 atoms, 12 k-points): 5.2 h on 60 vCPUs (AMD EPYC)."]}}